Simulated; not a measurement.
{"formula": "WO3", "space_group": "P-42_1m", "property": "point defect", "of": {"defect": "Ta on W's site"}, "method": {"name": "r²SCAN supercell at one k-point, searched from several starting structures in PBEsol, relaxed in VASP, given its energies by single points in our DFT code, corrected for its size, and set against HSE06's band edges", "program": "VASP 6.6.1 for the supercells' structures, with our DFT code for their energies, our DFT code for the band edges and the permittivity, and pydefect 0.10.1 for the correction", "known_error": "Twenty-four acceptors' levels were 0.26 eV from measured ones on average, and mostly too deep; formation energies were 0.5 eV off for Schottky and Frenkel pairs, nearly all in halides, and a like calculation of neutral oxygen vacancies was 0.8 eV off. All those tests but the oxygen vacancies' had VASP's energies for the supercells, and not our DFT code's. The cells weren't relaxed again in our DFT code, which would usually change the energies only slightly."}, "notes": ["Charges from +3 to −1 were calculated, in a supercell of 64 atoms whose images lie 10.7 Å apart. There, at one mean-value k-point, away from Γ, VASP relaxed 14 defect structures with PBEsol, and then, with r²SCAN, the best at each charge that the defect held. A relaxation stops, often at its first step in the second functional, once it is predicted to gain under 4 meV more in the first or 8 meV in the second, and that gain is counted. One that runs out of steps may have up to 50 meV left. The size correction (after Kumagai and Oba) uses a static permittivity of 11 to 32 by axis.", "Where Ta has a partly filled d or f shell, its levels are less sure, since r²SCAN misplaces such a shell.", "Its structure at a charge of +1 isn't described here, and may differ by bonds that are broken or made. Only the nearest neighbours are listed, so longer bonds may be left out. In such a compound of W, HSE06's gap may be too wide as well as too narrow, and the levels' depths err with it. The edges' error also passes into the formation energies of charged states, and of those with a shallow or localised carrier.", "The remaining notes are on the crystal's structure and ground state.", "The gap in r²SCAN is typically 20 to 30% too narrow, by our tests."], "caution": "Some of these results are doubtful; see the notes after them.", "structure": {"cell": {"a": 7.563, "c": 3.901}, "sites": [["W", "4e", 0.2309, 0.7309, 0.0599], ["O", "4e", 0.2437, 0.7437, 0.5093], ["O", "8f", 0.0057, 0.2509, 0.005]], "relaxed_in": "r²SCAN", "starting_structure": "a calculated one from the Materials Project"}, "values": {"host_band_gap_eV": 2.48, "stable_charges": null, "transition_levels": [{"charges": "+2/+1", "above_valence_band_eV": null, "below_conduction_band_eV": null}, {"charges": "+1/-1", "above_valence_band_eV": null, "below_conduction_band_eV": null}], "formation_energy_with_fermi_level_at_valence_band_top_eV": {"+2": null, "+1": null, "-1": 2.38}, "formation_energy_with_fermi_level_in_mid_gap_eV": 1.14, "growth_for_these_energies": {"favours_the_defect": "most", "chemical_potentials_from_elements_at_0_K_eV": {"Ta": -8.1, "W": -5.94}, "in_equilibrium_with": ["O₂ gas at 1000 K and 1 bar", "solid Ta₁₂WO₃₃ (structure by analogy)"]}, "unpaired_electrons": {"+2": null, "+1": 0, "-1": 0}}, "ground_state": {"method": "r²SCAN", "program": "our DFT code", "energy_above_hull_meV_per_atom": 0, "magnetic_order": "none"}, "notes_on_the_results": {"notes": ["The perfect crystal gains by a distortion that a defect or a carrier set off in another calculation, so it is probably unstable at 0 K, and these numbers are for the undistorted form.", "Aligned by the mean electrostatic potential, HSE06's valence-band top lies 0.67 eV below r²SCAN's, and its conduction-band bottom 0.28 eV above r²SCAN's, whose gap is 1.52 eV with the supercell's settings. These values leave out spin–orbit coupling, which narrows the ground state's gap by 0.07 eV. Unless it is said below, a deep level stays put while those edges move, so its depth changes by that edge's shift.", "The formation energies and levels are from single points in our DFT code with r²SCAN, at the same k-point, on the structures that VASP relaxed: the perfect cell's and the defect's at charges of +3, +2, +1, 0 and −1, and also as the trapped hole distorts it. The elements' energies are our DFT code's too, as the chemical potentials are. The structures, the spins, the orbitals that decide which states count and the relaxation that follows a capture are VASP's. So are r²SCAN's own gap and band edges above.", "At a charge of −1, it has 6 O at 1.83 to 2.18 Å, where W had 6 O at 1.76 to 2.15 Å. At a charge of +2, with one unpaired electron and 85% of the atoms' spin on two O, it has 6 O at 1.85 to 2.16 Å, where W had 5 O at 1.76 to 2.01 Å, and lies 0.6 Å off the site, and one O atom has moved 1.5 Å off its site.", "The following capture's numbers are only for information, and aren't settled, since one of its two states is never stable. At a charge of 0 the defect can capture an electron from the conduction-band bottom, which frees 2.03 eV. The atoms then move, by 1.6 amu^½ Å in mass-weighted distance, and give 0.57 eV to phonons, so the emission peaks at 1.46 eV. Of that relaxation, 0.30 eV is the correction for the cell's size, mostly for the ions' polarisation beyond it. The motion and its forces are only those within the cell. By the forces that set off that motion, the phonons' mean energy is 67 meV, and so the Huang–Rhys factor is 8.6. That makes the band 0.46 eV wide at half its height in the cold, and 0.50 eV at 300 K. The two states' parabolas cross 0.93 eV up, which is the classical barrier to capture without light. Any error in HSE06's gap passes into these energies. This capture is at the level (0/−1), 0.44 eV above the valence-band top and 2.03 eV below the conduction-band bottom. That isn't among the levels above, since the state at a charge of 0 misses being stable by 0.30 eV where it comes nearest. In that state the hole traps itself. 35% of its orbital is on one O, with 41% in all on four more O nearby. The first O's bond to W, of 1.89 Å, lengthens by 0.05 Å, and its bond to Ta, of 1.91 Å, lengthens by 0.06 Å.", "A state at a charge of +3 isn't counted, since this method can't put a further, loosely held hole on the same footing as the trapped first one.", "The closed shell at a charge of +1 came out unstable beside a stable open one, from whose structure it wasn't started. So a lower form or spin of it may have been missed, and its energy and levels aren't settled.", "These numbers aren't settled, and are only for information. With the Fermi level at the valence-band top, the formation energy came out at 1.27 eV at a charge of +1.", "With the Fermi level at the valence-band top, the formation energy is 1.94 eV at a charge of 0. By these runs that charge is never stable.", "O₂ is taken as no richer than at 1000 K and 1 bar, and all else is at 0 K. With the Fermi level less than 0.10 eV below the conduction-band bottom its energy is below zero, so it would form until it had pushed the Fermi level back.", "Another form of this crystal is 4 meV per atom lower, so this one may be unstable to a distortion that this supercell can't hold.", "With two or more holes, this defect may have a lower structure than the search found, since two O atoms can then bond, and not every pair was tried. So the values that this is likeliest to change aren't given, and the others are for the structures that were found.", "At one or more charges, the potentials at the distant atoms, on which the correction for the supercell's size is aligned, disagree among themselves. So that correction is unusually uncertain there, and the values that it's likeliest to spoil aren't given."]}, "run_times": {"this_property": ["Our DFT code, r²SCAN single point, 8 runs: from 10 s (16 atoms, 54 k-points) to 48 s (64 atoms, 1 k-point, spin-polarised) on 4 vCPUs, summing to 3.0 min.", "Our DFT code, HSE06 single point with band energies (16 atoms, 54 k-points, bands at 1 k-point): 31 s on 16 vCPUs (AMD EPYC).", "Our DFT code, r²SCAN single point with band energies, 2 runs (16 atoms, 108 k-points): 14 s (bands at 4 k-points) and 39 s (bands at 14 k-points) on 4 vCPUs.", "Our DFT code, r²SCAN DFPT Γ-point phonons, permittivity and Born charges with their ground state (16 atoms, 72 k-points, further k-points of its own for the field's response): 56 s on 16 vCPUs (AMD EPYC).", "pydefect, finite-size charge corrections, 27 runs: 2 to 4 s each on 4 vCPUs (AMD EPYC), summing to 68 s.", "Its runs, timed or not, include those on the perfect crystal, and any on an element, but not those behind its hull of competing phases."]}}